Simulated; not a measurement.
{"formula": "Ni3Fe2Ti(PO4)6", "space_group": "R3", "property": "magnetic ground state among collinear orders", "method": {"name": "r²SCAN+U (U = 2.4 eV on Ni, 2.5 eV on Fe and 1.4 eV on Ti)", "program": "dft", "known_error": "On oxides and halides with a U in our tests, it told rightly whether a magnet has a net moment or is an antiferromagnet in 158 of 184, missed measured ordered moments by 0.3 μB on average, and gave an order to 10 of 11 that really have none. Its competing phases and elements may have used any of our builds. Put on one zero, their energies agreed within 0.13 meV per atom in nine of ten, but about one magnetic run in fifty ended in another state."}, "notes": ["The moments are spins alone, and a site's is that within a sphere whose radius is about 0.4 of its atom's shortest bond.", "A label such as Ni1 counts that element's sites, in the structure's order.", "In our tests on oxides, the gap in r²SCAN with a U missed measured ones by 0.5 eV on average, and was about as often too wide as too narrow."], "caution": "Some of these results are doubtful; see the notes after them.", "structure": {"cell": {"a": 8.557, "c": 20.073}, "sites": [["Ni", "3a", 0, 0, 0], ["Ni", "3a", 0, 0, 0.2167], ["Ni", "3a", 0, 0, 0.5001], ["Fe", "3a", 0, 0, 0.3584], ["Fe", "3a", 0, 0, 0.8596], ["Ti", "3a", 0, 0, 0.7114], ["P", "9b", -0.0001, 0.7023, 0.1079], ["P", "9b", 0.0378, 0.3686, 0.2724], ["O", "9b", 0.0065, 0.8337, 0.784], ["O", "9b", 0.0063, 0.1791, 0.2898], ["O", "9b", 0.0041, 0.8004, 0.1709], ["O", "9b", 0.0176, 0.1975, 0.6669], ["O", "9b", 0.1424, 0.6818, 0.7132], ["O", "9b", 0.153, 0.4497, 0.2115], ["O", "9b", 0.164, 0.6744, 0.096], ["O", "9b", 0.1685, 0.4809, 0.5934]], "relaxed_in": "r²SCAN+U (U = 2.4 eV on Ni, 2.5 eV on Fe and 1.4 eV on Ti)", "starting_structure": "a calculated one from the Materials Project"}, "values": {"magnetic_order": "antiferromagnetic", "kind_of_order_is_decided_in_this_method": false, "net_moment_μB_per_formula_unit": 0.0, "site_moments_μB": {"Ni1": [1.8, -1.8], "Ni2": [1.81, -1.81], "Ni3": [1.51, -1.51], "Fe1": [4.1, -4.1], "Fe2": [4.08, -4.08], "O1": [0.06, -0.06], "O2": [0.1, -0.1], "O3": [0.16, -0.16], "O5": [0.12, -0.12], "O6": [0.06, -0.06], "O7": [0.04, -0.04], "O8": [0.1, -0.1]}, "list_of_orders": [{"order": "spins opposed in all of the Fe2–Ni1 pairs at 2.82 Å, none of the Fe1–Ni2 pairs at 2.85 Å, none of the Ni1–Ni2 pairs at 4.33 Å and all of the Fe2–Ni2 pairs at 4.96 Å", "energy_meV_per_magnetic_atom": -4.7}, {"order": "spins opposed in none of the Fe2–Ni1 pairs at 2.82 Å, none of the Fe1–Ni2 pairs at 2.85 Å, all of the Ni1–Ni2 pairs at 4.33 Å and none of the Fe2–Ni2 pairs at 4.96 Å", "energy_meV_per_magnetic_atom": -3.5}, {"order": "spins opposed in all of the Fe2–Ni1 pairs at 2.82 Å, all of the Fe1–Ni2 pairs at 2.85 Å, all of the Ni1–Ni2 pairs at 4.33 Å and none of the Fe2–Ni2 pairs at 4.96 Å", "energy_meV_per_magnetic_atom": -2.9}, {"order": "parallel spins", "energy_meV_per_magnetic_atom": 0}, {"order": "the ground state's order (spins opposed in none of the Fe2–Ni1 pairs at 2.82 Å, none of the Fe1–Ni2 pairs at 2.85 Å, none of the Ni1–Ni2 pairs at 4.33 Å and all of the Fe2–Ni2 pairs at 4.96 Å)", "energy_meV_per_magnetic_atom": 0.1}, {"order": "Fe opposed to Ni (spins opposed in all of the Fe2–Ni1 pairs at 2.82 Å, all of the Fe1–Ni2 pairs at 2.85 Å, none of the Ni1–Ni2 pairs at 4.33 Å and all of the Fe2–Ni2 pairs at 4.96 Å)", "energy_meV_per_magnetic_atom": 4.6}]}, "ground_state": {"method": "r²SCAN+U", "program": "dft", "energy_above_hull_meV_per_atom": 110}, "notes_on_the_results": {"notes": ["By their coarse meshes of k-points, the list's energies can be several meV off.", "The magnetic order is undecided, since the lowest states are too close to rank with confidence. One of them has a net moment of 4.0 μB per formula unit, and the values are for another. Spins are parallel out to 4.35 Å, and opposed in all of the Fe2–Ni2 pairs at 4.96 Å and in all of the Fe1–Ni1 pairs at 4.97 Å.", "This is the lowest state found from 43 collinear starts. The list's distances and energies, per Ni or Fe atom, are from rougher runs with fewer k-points, on the structure relaxed from parallel spins. With the two compared states relaxed and with the full k-points, this state lies 8.0 meV per Ni or Fe atom below parallel spins. The order that is lowest in the list ends 3.3 meV per Ni or Fe atom above this one. The list leaves out further states, from −0.7 up.", "The Fe ions lie on a symmetry axis and, by a rough count from the net moment, may have their d level partly filled, and no run started from a Jahn–Teller distortion that alternates from ion to ion. So r²SCAN+U could have missed a gap that needs such a distortion, or an order of the orbitals or charges.", "The electrons with a U may settle in several states, and this is the lowest that a search found in this cell. A run that starts from free atoms' orbitals, with high parallel spins, ends instead in another metallic state. That lies 3 meV per atom above the lowest state that a search of the orbitals finds, with both on a starting guess that a learned potential had relaxed and DFT hadn't."]}}